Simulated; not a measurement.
{"material": "amorphous SiO₂/largely crystalline HfO₂ with an oxide layer of V, at 3.6×10¹⁴ cations/cm²", "family": "thinner and thicker dipole layers between amorphous silica and largely crystalline hafnia", "design": {"dopant": "V", "codopant": null, "share": 50, "cations": 4}, "added_cations_1e14_per_cm2": {"V": 3.63}, "method": "Learned potentials made this structure. NEP89 quenched the two films, and PET-MAD relaxed them, and then, with every mass set to 25 u, melted the middle of the stack at 5000 K, held it at 3200 K for 4.5 ps, cooled it to 1400 K in 9 ps and then to 100 K, and relaxed it. r²SCAN at 500 eV (PAW, Γ point, dipole correction) then relaxed it for up to 12 steps, towards 0.12 eV/Å. Atoms tagged 0 stayed where the potentials put them, and those tagged 2 moved as one body. The undoped stacks' and crystalline oxides' values were calculated beforehand in the DFT code, with the same PAW files. A threshold shift is the vacuum step of a blank, which is the same stack with a layer of HfO₂, less this stack's. The blank's layer has as many cations as this one. What HSE06 adds to the blank is taken from a blank with eight. No cell was tested for whether bonds still join the silica to the hafnia.", "check_against_measurements": "At this dose the method failed its check. With La, Al and Y, mean shifts from the blank were 0.165 V off, where predicting no shift gives 0.166, though the three came out in the measured order. From the stack with no layer, which wasn't the check's zero, they were 0.05 V off. The measured values were interpolated or scaled from other doses, and the other elements and quantities are unchecked at this one. No measured shift was compared for V.", "limits": "There is no silicon channel, gate metal or fixed charge, and the layer was put at the interface by hand. The potentials have no explicit long-range electrostatics. PET-MAD's energies favour large dipoles more than r²SCAN's do, so it probably exaggerates differences between layers. The slab's free faces can set its gap. The melt's height is fixed by an assumed volume for each oxide, which the added thickness mostly repeats.", "note": "This is one small glass. Its step scatters from glass to glass by 0.6 to 1.2 V, depending on the layer, so only the mean of many is a prediction. A state's shares are as the DFT code divides it among the atoms, and another division would give other shares.", "zero_of_the_shifts": "The blank only adds HfO₂ to HfO₂, which should shift nothing, yet its vacuum step lies 0.21 ± 0.05 V from that of the stack with no layer, for an unknown cause. So the zero of these shifts is unsure by about that much, and those from the blank were mostly more negative than the measured ones. This layer's mean shift is negative from the blank and positive from the stack with no layer, so the calculation doesn't show which way it moves a threshold.", "threshold_shift_of_all_cells_V": {"mean": -0.183, "standard_error": 0.064, "cells": 127, "mean_from_the_stack_with_no_layer": 0.032}, "r2SCAN": {"vacuum_step_hafnia_less_silica_eV": -1.116, "slab_gap_eV": 2.238, "highest_filled_state_shares": {"O": 0.95, "Si": 0.0, "Hf": 0.05, "V": 0.0}, "lowest_empty_state_shares": {"O": 0.26, "Si": 0.0, "Hf": 0.03, "V": 0.71}, "threshold_shift_V": 0.129, "largest_force_left_eV_per_angstrom": 0.049, "dopants": {"V": {"effective_coordination_number": 3.75, "oxygen_bond_angstrom": 1.725, "share_of_its_oxygens_on_Si": 0.12, "share_of_its_oxygens_on_Hf": 0.69}}, "Si_O_Si_bridges": 44, "oxygens_on_one_Si": 8, "O_O_bonds": 0}, "structure_from_the_learned_potentials": {"cell_angstrom": [10.5, 10.5, 28.0], "elements": "O O Si O O O O O O Si Si O Si Si Si O O O Si O O O Si O O O Si Si O O Si O O O Si O Si O O Si O O O O O Si O Si O Si Si O O Si Si Si O O O O O Si O O O O Si Si O O O O Hf Hf O Hf O O Hf O Hf O O Hf Hf O Hf O Hf O O O O O O Hf O O O O O Hf O Hf O O Hf Hf O O Hf O O O O O O O O O Hf O O O O Hf O O Hf Hf Hf O O Hf O Hf Hf O O O O O Hf O O V O O O O V O O O O O V V", "tags": "10000100011111010100010000011110100100011101110110011100100100010010101011121212111122212122221111112211112121212221212212112212111122222222112211111111111111", "positions_angstrom": [[5.468, 4.352, 10.035], [2.27, 1.735, 8.236], [4.449, 5.534, 6.038], [8.019, 7.15, 5.046], [8.524, 3.012, 6.27], [10.476, 5.112, 10.342], [5.318, 6.712, 5.298], [0.569, 9.319, 8.486], [6.514, 10.289, 7.536], [2.62, 0.707, 9.467], [2.77, 6.703, 11.303], [5.859, 8.639, 9.61], [0.617, 1.565, 11.514], [3.441, 1.902, 12.007], [6.81, 8.898, 8.354], [9.936, 7.491, 15.205], [5.598, 1.404, 5.673], [8.332, 9.044, 8.969], [6.651, 0.181, 5.938], [6.735, 7.722, 7.244], [9.37, 0.597, 7.69], [3.8, 0.807, 13.13], [8.494, 4.187, 7.383], [1.124, 5.967, 8.161], [9.398, 8.479, 6.737], [2.342, 7.92, 7.015], [1.857, 1.486, 6.648], [9.554, 3.837, 10.023], [3.711, 1.326, 10.493], [8.968, 6.806, 12.583], [8.904, 0.857, 13.714], [7.057, 4.287, 8.083], [6.535, 4.365, 12.526], [2.818, 5.676, 5.944], [5.484, 4.293, 8.428], [4.253, 3.257, 12.285], [4.62, 2.615, 6.171], [8.17, 0.663, 5.501], [8.886, 5.684, 6.967], [5.741, 7.775, 10.967], [1.278, 0.527, 10.441], [6.678, 6.464, 10.882], [1.88, 10.378, 6.416], [4.186, 7.393, 11.115], [8.291, 2.222, 14.282], [1.232, 5.907, 9.759], [4.791, 5.529, 7.634], [5.276, 3.847, 13.382], [6.129, 8.627, 12.266], [1.972, 9.331, 7.65], [1.638, 6.504, 6.695], [8.089, 4.2, 10.54], [10.052, 2.506, 10.782], [6.701, 4.851, 10.994], [9.27, 1.555, 6.366], [6.573, 7.714, 5.624], [1.49, 7.37, 10.497], [0.367, 1.914, 6.089], [4.869, 4.063, 5.439], [5.875, 10.034, 14.546], [4.868, 2.918, 7.772], [9.285, 6.987, 6.084], [3.149, 9.836, 8.642], [9.441, 4.962, 14.348], [9.59, 3.572, 8.411], [6.321, 9.27, 5.151], [6.868, 9.351, 13.48], [9.541, 9.507, 7.993], [1.873, 2.34, 12.165], [3.066, 2.214, 5.851], [2.618, 5.296, 10.432], [0.346, 6.641, 5.693], [3.633, 6.9, 17.732], [8.241, 1.291, 18.64], [1.138, 0.647, 17.172], [3.138, 0.667, 21.417], [8.743, 5.475, 16.93], [8.388, 9.759, 20.938], [8.406, 4.505, 18.738], [6.637, 7.354, 22.951], [1.006, 0.81, 15.106], [7.004, 2.957, 19.254], [10.241, 8.818, 17.46], [1.035, 9.88, 18.717], [10.138, 5.915, 21.428], [3.134, 4.541, 22.902], [8.392, 3.25, 22.524], [1.488, 5.954, 17.405], [4.89, 8.502, 22.522], [6.528, 0.419, 19.336], [1.39, 7.031, 21.136], [4.887, 1.786, 21.131], [4.889, 7.033, 21.133], [3.136, 9.791, 22.885], [5.167, 5.777, 17.17], [1.122, 7.886, 16.178], [2.237, 8.459, 17.912], [9.121, 2.858, 17.708], [10.019, 0.58, 19.329], [7.907, 0.134, 17.114], [10.137, 7.353, 22.951], [3.138, 5.914, 21.428], [2.971, 0.466, 19.17], [5.502, 4.201, 18.727], [4.494, 0.615, 17.005], [4.018, 3.21, 18.042], [6.637, 5.917, 21.425], [9.031, 3.491, 15.657], [10.142, 2.1, 22.945], [3.051, 7.057, 15.697], [8.388, 8.505, 22.523], [2.431, 6.576, 12.884], [8.393, 4.509, 20.945], [1.392, 1.785, 21.126], [1.384, 9.757, 20.938], [7.085, 5.922, 14.895], [6.64, 9.797, 22.894], [2.099, 4.68, 14.807], [4.894, 9.758, 20.939], [10.143, 4.543, 22.902], [4.861, 10.102, 18.735], [3.138, 2.097, 22.951], [6.867, 4.133, 17.134], [1.63, 9.408, 15.114], [4.884, 4.507, 20.946], [4.888, 3.25, 22.526], [6.817, 5.702, 19.309], [6.639, 4.544, 22.896], [2.814, 1.842, 17.495], [8.568, 9.013, 16.237], [4.68, 1.04, 14.911], [4.9, 8.251, 18.329], [8.387, 7.034, 21.134], [10.14, 0.666, 21.418], [6.638, 2.103, 22.947], [1.388, 8.501, 22.523], [6.638, 0.668, 21.42], [3.141, 7.351, 22.954], [10.138, 9.795, 22.893], [8.39, 1.785, 21.132], [1.436, 3.404, 18.278], [3.104, 5.674, 19.284], [1.391, 3.25, 22.524], [1.388, 4.506, 20.943], [4.629, 5.207, 14.027], [6.971, 5.964, 16.562], [7.77, 8.369, 14.396], [2.794, 1.75, 15.47], [10.371, 0.97, 12.878], [7.295, 7.614, 16.978], [1.383, 4.965, 18.797], [5.541, 2.757, 14.534], [9.525, 10.476, 14.958], [7.843, 0.013, 12.849], [0.187, 2.591, 15.452], [10.232, 5.421, 19.291], [8.796, 6.539, 14.123], [3.057, 5.846, 14.364]]}, "structure_after_r2SCAN": {"cell_angstrom": [10.5, 10.5, 28.0], "elements": "O O Si O O O O O O Si Si O Si Si Si O O O Si O O O Si O O O Si Si O O Si O O O Si O Si O O Si O O O O O Si O Si O Si Si O O Si Si Si O O O O O Si O O O O Si Si O O O O Hf Hf O Hf O O Hf O Hf O O Hf Hf O Hf O Hf O O O O O O Hf O O O O O Hf O Hf O O Hf Hf O O Hf O O O O O O O O O Hf O O O O Hf O O Hf Hf Hf O O Hf O Hf Hf O O O O O Hf O O V O O O O V O O O O O V V", "tags": "10000100011111010100010000011110100100011101110110011100100100010010101011121212111122212122221111112211112121212221212212112212111122222222112211111111111111", "positions_angstrom": [[5.504, 4.345, 10.036], [2.27, 1.735, 8.236], [4.449, 5.534, 6.038], [8.019, 7.15, 5.046], [8.524, 3.012, 6.27], [10.544, 5.112, 10.341], [5.318, 6.712, 5.298], [0.569, 9.319, 8.486], [6.514, 10.289, 7.536], [2.667, 0.709, 9.451], [2.888, 6.623, 11.283], [5.859, 8.632, 9.608], [0.726, 1.576, 11.502], [3.561, 1.843, 11.972], [6.81, 8.898, 8.354], [10.208, 7.441, 15.102], [5.598, 1.404, 5.673], [8.332, 9.045, 8.969], [6.651, 0.181, 5.938], [6.735, 7.722, 7.244], [9.37, 0.597, 7.69], [3.916, 0.726, 13.073], [8.494, 4.187, 7.383], [1.124, 5.967, 8.161], [9.398, 8.479, 6.737], [2.342, 7.92, 7.015], [1.857, 1.486, 6.648], [9.625, 3.836, 10.017], [3.798, 1.305, 10.443], [9.158, 6.784, 12.505], [9.073, 0.819, 13.711], [7.057, 4.287, 8.083], [6.63, 4.374, 12.491], [2.818, 5.676, 5.944], [5.484, 4.293, 8.428], [4.397, 3.18, 12.253], [4.62, 2.615, 6.171], [8.17, 0.663, 5.501], [8.886, 5.684, 6.967], [5.85, 7.732, 10.948], [1.351, 0.517, 10.438], [6.8, 6.439, 10.783], [1.88, 10.378, 6.416], [4.315, 7.305, 11.172], [8.451, 2.177, 14.283], [1.302, 5.898, 9.752], [4.791, 5.529, 7.634], [5.43, 3.743, 13.351], [6.328, 8.559, 12.227], [1.972, 9.331, 7.65], [1.638, 6.504, 6.695], [8.151, 4.149, 10.526], [10.179, 2.53, 10.769], [6.775, 4.831, 10.95], [9.27, 1.555, 6.366], [6.573, 7.714, 5.624], [1.611, 7.338, 10.511], [0.367, 1.914, 6.089], [4.869, 4.063, 5.439], [6.019, 9.898, 14.501], [4.868, 2.918, 7.772], [9.285, 6.987, 6.084], [3.149, 9.836, 8.642], [9.63, 4.91, 14.239], [9.59, 3.572, 8.411], [6.321, 9.27, 5.151], [7.061, 9.271, 13.454], [9.541, 9.507, 7.993], [2.006, 2.32, 12.145], [3.066, 2.214, 5.851], [2.705, 5.255, 10.36], [0.346, 6.641, 5.693], [3.879, 6.841, 17.64], [8.495, 1.216, 18.572], [1.386, 0.613, 17.108], [3.4, 0.574, 21.332], [9.009, 5.409, 16.86], [8.65, 9.665, 20.853], [8.676, 4.436, 18.665], [6.898, 7.26, 22.866], [1.22, 0.81, 15.059], [7.251, 2.874, 19.175], [10.519, 8.759, 17.37], [1.302, 9.82, 18.63], [10.399, 5.821, 21.343], [3.396, 4.447, 22.816], [8.653, 3.156, 22.439], [1.743, 5.916, 17.344], [5.151, 8.408, 22.437], [6.778, 0.336, 19.25], [1.651, 6.937, 21.05], [5.148, 1.692, 21.046], [5.15, 6.939, 21.048], [3.397, 9.698, 22.8], [5.434, 5.725, 17.085], [1.398, 7.88, 16.063], [2.527, 8.431, 17.794], [9.371, 2.788, 17.65], [10.272, 0.488, 19.248], [8.152, 0.055, 17.051], [10.398, 7.259, 22.866], [3.4, 5.82, 21.343], [3.236, 0.411, 19.103], [5.767, 4.114, 18.646], [4.726, 0.531, 16.928], [4.29, 3.199, 17.844], [6.899, 5.824, 21.34], [9.22, 3.475, 15.616], [10.403, 2.007, 22.859], [3.297, 7.002, 15.602], [8.65, 8.411, 22.438], [2.547, 6.414, 12.854], [8.655, 4.416, 20.86], [1.654, 1.691, 21.041], [1.645, 9.663, 20.852], [7.316, 5.88, 14.85], [6.902, 9.703, 22.809], [2.192, 4.647, 14.856], [5.155, 9.664, 20.854], [10.404, 4.449, 22.817], [5.113, 10.016, 18.658], [3.4, 2.004, 22.866], [7.143, 4.053, 17.035], [1.884, 9.405, 15.014], [5.145, 4.413, 20.86], [5.149, 3.156, 22.441], [7.076, 5.616, 19.209], [6.9, 4.45, 22.811], [3.081, 1.787, 17.442], [8.831, 8.945, 16.192], [4.848, 0.927, 14.84], [5.155, 8.167, 18.252], [8.648, 6.94, 21.048], [10.402, 0.572, 21.333], [6.9, 2.01, 22.862], [1.65, 8.407, 22.437], [6.9, 0.574, 21.334], [3.402, 7.257, 22.869], [10.399, 9.701, 22.808], [8.651, 1.691, 21.046], [1.716, 3.352, 18.203], [3.369, 5.607, 19.197], [1.652, 3.156, 22.439], [1.65, 4.412, 20.858], [4.758, 5.038, 14.086], [7.21, 5.914, 16.515], [7.995, 8.305, 14.359], [3.014, 1.726, 15.42], [10.5, 0.963, 12.844], [7.583, 7.544, 16.957], [1.652, 4.914, 18.723], [5.756, 2.606, 14.437], [9.742, 10.431, 14.923], [8.008, -0.034, 12.856], [0.373, 2.566, 15.38], [10.494, 5.355, 19.212], [9.034, 6.507, 14.048], [3.204, 5.735, 14.341]]}, "run_times": ["melt and quench of 2 cells with the learned potential PET-MAD, 64 runs (158 atoms): 4,164 to 5,514 s each on 4 vCPUs (AMD EPYC).", "r²SCAN relaxation, 128 runs (158 atoms): 107 to 878 s each on 16 vCPUs (AMD EPYC, Intel Xeon).", "HSE06 single point, 4 runs (158 atoms): 490 to 1,251 s each on 16 vCPUs (AMD EPYC, Intel Xeon)."]}